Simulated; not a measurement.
{"formula": "BaAg2Al2", "space_group": "P4/nmm", "property": "plasma frequency and Fermi velocity", "method": {"name": "r²SCAN", "program": "The DFT code and BoltzTraP2 26.3.1", "known_error": "In our tests on 28 metals, its plasma frequencies missed the measured ones by 13% in the median and were mostly too high, most of all in the magnets Fe and FeSn, at 1.7 and 2.6 times the measured."}, "notes": ["BoltzTraP2 interpolated the bands from 228 irreducible k-points. The sums over the Fermi surface are at 300 K, without spin–orbit coupling. The plasma frequency is Drude's, unscreened. All electrons are taken to have one mean free path λ, which isn't calculated. Correlations that make electrons heavier are left out."], "values": {"plasma_frequency_eV": 4.31, "rms_fermi_velocity_1e5_m_per_s": 5.34, "resistivity_times_mean_free_path_1e-16_ohm_m2": 15.5, "lowest_plasma_frequency_eV": 3.62, "highest_plasma_frequency_eV": 4.62, "resistivity_times_mean_free_path_along_best_axis_1e-16_ohm_m2": 12.5, "resistivity_times_mean_free_path_along_worst_axis_1e-16_ohm_m2": 29.7}, "structure": {"origin_choice": 2, "cell": {"a": 4.641, "c": 11.032}, "sites": [["Ba", "2c", 0.25, 0.25, 0.2503], ["Ag", "2a", 0.75, 0.25, 0], ["Ag", "2c", 0.25, 0.25, 0.6266], ["Al", "2b", 0.75, 0.25, 0.5], ["Al", "2c", 0.25, 0.25, 0.8834]], "relaxed_in": "r²SCAN", "starting_structure": "a calculated one from the Alexandria database"}, "ground_state": {"method": "r²SCAN", "program": "dft", "energy_above_hull_meV_per_atom": 94, "magnetic_order": "none"}, "notes_on_the_results": {"notes": ["The plasma frequency is 4.62 eV in the ab plane and 3.62 along c, with a root mean square of 4.31. On their own k-mesh, these sums have 0.59 states per eV and atom at the Fermi level.", "The resistivity times λ is 12.5 × 10⁻¹⁶ Ω m² in the ab plane and 29.7 along c, with a harmonic mean of 15.5."]}, "run_times": {"this_property": ["r²SCAN single point with band energies (10 atoms, 196 k-points, bands at 40 k-points): 9 s on 4 vCPUs (AMD EPYC).", "r²SCAN single point with band energies, 4 runs (10 atoms, 196 k-points): from 9 s (bands at 93 k-points) to 10 s (bands at 320 k-points) on 16 vCPUs, summing to 37 s.", "BoltzTraP2, band interpolation and Boltzmann transport, 3 runs (10 atoms): from 6 s (7 bands, 40 irreducible k-points) to 7 s (8 bands, 228 irreducible k-points) on 4 vCPUs (AMD EPYC), summing to 19 s.", "Together these used 12 vCPU-minutes."]}}